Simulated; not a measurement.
{"material": "amorphous Ti₅₀Zr₃₂La₁₈ oxide", "nominal_atomic_percent": {"La": 6.19, "O": 65.64, "Ti": 17.18, "Zr": 11.0}, "how_its_cells_were_made": "The learned potential PET-MAD-S 1.6 cooled 6 melts of about 99 atoms (starting temperature 3600 to 4000 K) at 78 to 87 K/ps, with its pressure corrected to DFT's, to 45% of their starting temperature, and then to 300 K in a few ps. VASP, in r²SCAN+rVV10 without spin, then relaxed each glass's atoms and volume at 0 K. Springs kept the hot anions from pairing. So fast a quench leaves more disorder than a real glass has, and the composition may really crystallise or unmix.", "cell": "Number 3 of 6. One cell's values scatter about the glass's.", "atoms_in_the_cell": {"La": 6, "O": 65, "Ti": 17, "Zr": 11}, "structure": {"method": "A learned potential's quench, last relaxed in r²SCAN+rVV10 by our DFT code.", "cubic_cell_side_angstrom": 10.68, "positions_angstrom": {"La": [[0.91, 3.84, 5.81], [0.63, 10.23, 5.24], [0.66, 2.09, 10.36], [6.92, 9.73, 3.57], [6.13, 3.97, 6.27], [7.83, 0.25, 0.14]], "O": [[1.5, 6.03, 2.39], [5.65, 9.06, 8.33], [4.54, 2.54, 1.28], [5.59, 10.31, 0.59], [1.03, 5.24, 10.65], [5.42, 6.06, 7.98], [4.64, 10.35, 3.38], [10.26, 4.75, 3.9], [10.22, 5.84, 6.78], [7.69, 2.11, 7.27], [8.47, 5.42, 2.17], [9.21, 9.15, 9.78], [3.01, 2.82, 3.82], [1.2, 3.12, 1.71], [7.18, 7.57, 6.88], [1.23, 9.35, 7.54], [5.61, 7.96, 4.73], [8.52, 7.71, 3.97], [1.57, 8.1, 0.37], [3.45, 9.85, 9.78], [2.75, 1.94, 9.46], [3.16, 7.9, 3.91], [7.9, 5.26, 5.2], [3.27, 7.25, 7.08], [9.98, 0.65, 6.83], [6.37, 7.41, 2.29], [9.14, 0.04, 4.34], [6.59, 5.08, 0.08], [7.53, 2.56, 10.33], [8.5, 9.1, 1.69], [2.43, 0.22, 4.06], [4.55, 10.03, 6.34], [10.23, 0.54, 1.51], [0.74, 7.29, 8.83], [9.38, 8.67, 7.23], [4.11, 5.58, 2.05], [1.1, 8.97, 2.83], [3.55, 4.86, 10.04], [0.75, 10.2, 9.89], [6.77, 7.7, 10.0], [4.01, 3.91, 7.49], [8.65, 6.61, 8.92], [7.54, 4.39, 8.24], [9.26, 3.12, 2.12], [7.64, 10.35, 8.3], [3.5, 7.29, 9.65], [3.89, 8.26, 1.54], [10.28, 3.5, 8.25], [9.51, 1.17, 9.28], [5.14, 1.14, 8.96], [9.38, 4.36, 10.59], [1.85, 5.86, 5.16], [6.94, 0.07, 5.78], [2.57, 0.47, 1.51], [5.12, 1.76, 6.68], [2.54, 1.74, 6.46], [6.81, 3.77, 2.58], [0.27, 7.85, 5.17], [5.43, 2.47, 4.37], [0.4, 1.84, 4.0], [1.75, 5.2, 7.84], [7.65, 0.99, 2.38], [9.99, 7.11, 1.36], [8.53, 2.58, 4.7], [5.12, 5.34, 4.35]], "Ti": [[1.52, 7.11, 3.84], [8.46, 1.08, 5.85], [3.08, 9.59, 2.69], [6.92, 5.85, 9.18], [5.93, 0.16, 7.51], [7.69, 3.9, 0.93], [9.31, 1.4, 2.91], [4.91, 6.86, 3.35], [8.56, 2.84, 8.7], [1.83, 1.84, 2.87], [1.97, 8.82, 9.36], [7.77, 8.48, 8.49], [10.12, 10.09, 8.39], [8.49, 4.24, 3.79], [3.66, 2.16, 7.84], [3.55, 5.54, 8.43], [8.28, 7.31, 2.21]], "Zr": [[4.96, 8.58, 10.46], [4.15, 1.05, 4.97], [8.88, 7.05, 5.85], [2.73, 6.25, 0.66], [5.07, 7.99, 6.64], [4.12, 1.03, 0.1], [10.53, 4.93, 1.69], [1.27, 7.13, 6.88], [4.78, 3.72, 2.86], [10.41, 5.49, 9.02], [10.6, 9.08, 1.06]]}}, "density": {"method": "The volume that VASP's r²SCAN+rVV10 gave after the learned potential's quench.", "known_error": "It was 4% from the measured density (root mean square) in 45 oxide glasses and dense films.", "g_per_cm3": 5.03}, "thermal_conductivity": {"method": "Calculated by the harmonic theory of Allen and Feldman, in r²SCAN+rVV10 without spin, by our plane-wave PAW DFT code. That relaxed the cell's atoms again at its volume, to 0.003 eV/Å, and found its force constants by perturbation theory, at 500 eV and Γ. They were interpolated to 4×4×4 wavevectors, with the long-ranged forces of the Born charges. A mode's diffusivity sums its couplings to the others by the heat flux, and we gave that sum's delta function a Gaussian's standard deviation of 1.2 meV, which is four spacings of the lower half of the modes. The modes have Bose–Einstein statistics, and the structure is frozen at every temperature. Anharmonicity, the long free paths of sound waves, any electrons' heat and a film's interfaces are left out.", "known_error": "It usually reads low, and it failed its check on films. For about 55 bulk oxide glasses at room temperature, it gave a median 0.8 of the measured value, and 0.65 to 1.1 for eight in ten. About a quarter of those were measured as diffusivities, which we multiplied by our own heat capacities. For 19 oxide and nitride films the median was 0.8 too, but that range was 0.5 to 1.6, and it predicted the changes between one laboratory's films no better than assuming none. In–Zn and In–Ga–Zn oxides read 0.45 to 0.75, and no oxide of Hf or Zr could be checked. Other temperatures are nearly unchecked, and the cold values can be much lower still, as Si₃N₄'s was at 100 K.", "at_300_k_w_per_m_k": 0.957, "along_x_y_and_z_at_300_k_w_per_m_k": [0.948, 0.957, 0.966], "by_temperature_w_per_m_k": {"100 K": 0.433, "150 K": 0.63, "200 K": 0.776, "250 K": 0.882, "300 K": 0.957, "400 K": 1.05, "500 K": 1.1, "600 K": 1.14}}, "dielectric_response": {"method": "Perturbation theory in r²SCAN+rVV10 by our DFT code, on a shifted 2×2×2 mesh, with the ions' part from the harmonic modes at Γ. One soft mode can dominate that part in a cell.", "known_error": "These weren't themselves checked against measurements. In 356 oxide cells both constants were a median 2% above those of a method in VASP, whose static constant erred by about 25% against measured oxides. That one was 1.6 to 1.8 times too high for five of nine films with much La or Zr, and only 0.4 to 0.6 of the four highest measured constants, those of Nb₂O₅, SrTa₂O₆, LaLuO₃ and a bismuth borate.", "electronic_dielectric_constant": 5.02, "static_dielectric_constant": 26.1, "mean_born_charges_e": {"La": 4.44, "O": -2.6, "Ti": 4.89, "Zr": 5.36}}, "run_times": ["r²SCAN+rVV10 relaxation, perturbation theory with a field and Allen–Feldman sums in our DFT code (99 atoms): 797 s on 16 vCPUs (Intel Xeon)."]}